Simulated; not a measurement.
{"formula": "BiInSnBr6", "space_group": "P-31c", "property": "electric field gradients and quadrupole couplings", "method": {"name": "r²SCAN+rVV10", "program": "dft", "known_error": "In our tests on 74 crystals, 83 quadrupole couplings of various elements lay typically 10% from the measured ones, and within 25% four times in five, though small ones can be far off."}, "notes": ["The gradients are for atoms at rest. Vzz is the tensor's principal value of largest size. A coupling is the size of eQVzz/h, for the isotope's tabulated quadrupole moment Q (Stone, IAEA, INDC(NDS)-0833, 2021, and for Bi arXiv:2503.19488). The gradients are calculated with harder PAW data than usual, which can change the gradients at elements other than Bi by about a tenth.", "Spin–orbit coupling is left out, which can move the gradients at and beside Bi, In and Sn. In our tests it moved some heavy elements' by next to nothing, and Bi's in Bi₂Se₃ by over half.", "The remaining notes are on the crystal's structure and ground state.", "Without spin–orbit coupling, the gap in r²SCAN+rVV10 of a compound of Pb, Bi or Po can be far wider than the real one, as it is in PbTe and Bi₂Te₃.", "With spin–orbit coupling a gap in r²SCAN+rVV10 is usually too narrow, so it needn't be nearer the real one than the gap without."], "values": {"sites": {"Bi": {"Vzz_1e21_V_per_m2": 0.9, "asymmetry": 0.0, "Vzz_axis": "along c", "isotope": "209Bi", "quadrupole_coupling_size_MHz": 9.15, "highest_NQR_line_MHz": 1.53}, "In": {"Vzz_1e21_V_per_m2": 0.42, "asymmetry": 0.0, "isotope": "115In", "quadrupole_coupling_size_MHz": 7.76, "highest_NQR_line_MHz": 1.29}, "Sn": {"Vzz_1e21_V_per_m2": 0.78, "asymmetry": 0.0}, "Br": {"Vzz_1e21_V_per_m2": -19.7, "asymmetry": 0.74, "isotope": "79Br", "quadrupole_coupling_size_MHz": 147, "highest_NQR_line_MHz": 79.8}}}, "structure": {"cell": {"a": 7.457, "c": 13.749}, "sites": [["Bi", "2c", "1/3", "2/3", 0.25], ["In", "2b", 0, 0, 0], ["Sn", "2d", "2/3", "1/3", 0.25], ["Br", "12i", 0.011, 0.367, 0.1269]], "relaxed_in": "r²SCAN+rVV10", "starting_structure": "a calculated one from the Alexandria database"}, "ground_state": {"method": "r²SCAN+rVV10", "program": "dft", "energy_above_hull_meV_per_atom": 78, "magnetic_order": "none"}, "notes_on_the_results": {"notes": ["By Löwdin's projections, Bi's p orbital along the axis of Vzz holds 0.66 electrons, and the two across it 0.67 each on average. These counts move charge from anions to cations, so they compare only between sites with like neighbours, and to about 0.03 electron. In our tests an imbalance of under 0.2 electron followed the gradient poorly."]}, "run_times": {"this_property": ["r²SCAN+rVV10 single point with electric field gradients (18 atoms, 75 k-points, 800 eV cutoff): 44 s on 16 vCPUs (Intel Xeon).", "r²SCAN+rVV10 single point (18 atoms, 75 k-points): 21 s on 16 vCPUs (Intel Xeon).", "Together these used 17 vCPU-minutes."]}}